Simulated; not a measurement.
{"formula": "Sr3Te2Se", "space_group": "P-3m1", "property": "surface energy and band edges", "of": {"face": "(1 0 -1 0)", "termination": "Sr (out of SrTe), with Te (out of SrTe) at 1.33 Å and SrSe at 2.66 Å beneath it as cut"}, "method": {"name": "r²SCAN+rVV10 on a slab, with HSE06 for the band edges that are marked so", "program": "dft", "known_error": "In our tests on ten faces, ionisation energies were on average 0.4 eV off in HSE06 and 0.8 in r²SCAN, and up to 1.1 and 1.7 too low (MgO), and seven faces' affinities 0.3 and 0.4 eV off on average, and up to 0.9 and 1.2; the surface energy is untested."}, "notes": ["The band edges are the crystal's own, and leave out the face's states in the gap.", "The cut isn't flat, but goes round some atoms.", "The cut breaks 7.7 Sr–Se (3.18 Å) and 7.7 Sr–Te (3.31 Å) bonds per nm², for the two new faces together.", "The slab is bare and stoichiometric. A learned potential (PET-OMat) chose its cut and starting positions, from which r²SCAN+rVV10 relaxed it, with its middle held. A reconstruction may have been missed.", "The remaining notes are on the crystal's structure and ground state.", "The gap in r²SCAN+rVV10 is typically 20 to 30% too narrow, by our tests.", "With spin–orbit coupling a gap in r²SCAN+rVV10 is usually too narrow, so it needn't be nearer the real one than the gap without."], "caution": "Some of these results are doubtful; see the notes after them.", "structure": {"cell": {"a": 4.61, "c": 11.32}, "sites": [["Sr", "1a", 0, 0, 0], ["Sr", "2d", "1/3", "2/3", 0.3467], ["Te", "2d", "1/3", "2/3", 0.8268], ["Se", "1b", 0, 0, 0.5]], "relaxed_in": "r²SCAN+rVV10", "starting_structure": "a calculated one from the Open Quantum Materials Database", "slab": {"atoms": 36, "thickness_A": 24.0, "surface_cell": {"a": 4.61, "b": 11.32, "gamma": 90.0}}}, "values": {"surface_energy_J_per_m2": 0.91, "ionisation_energy_eV": 3.0, "electron_affinity_eV": 0.91, "ionisation_energy_hse06_eV": 3.2, "electron_affinity_hse06_eV": 0.73, "gap_at_face_eV": 1.61, "empty_surface_states_below_conduction_bottom_eV": 0.47, "tensile_surface_stress_averaged_over_directions_N_per_m": -0.5, "outer_atoms_move_out_from_slab_middle_A": {"Sr": -0.63}}, "ground_state": {"method": "r²SCAN+rVV10", "program": "dft", "energy_above_hull_meV_per_atom": 15, "magnetic_order": "none"}, "notes_on_the_results": {"notes": ["The lowest of the face's empty states lies only 1.39 eV under the vacuum level, and so may reach well outside the face.", "The values leave out spin–orbit coupling, which takes the crystal's gap from 2.08 to 1.83 eV, and can move both band edges.", "Another cut of this face gives 0.92 J/m²."]}, "run_times": {"this_property": ["The learned potential PET-OMat, first guess at the structure, which DFT may not use (6 atoms): 13 s on 4 vCPUs (AMD EPYC).", "The learned potential PET-OMat, screening and relaxations of candidate slabs, 3 runs (at most 128 atoms): from 38 s (1 face) to 2.9 min (14 faces) on 16 vCPUs (AMD EPYC), summing to 4.2 min.", "r²SCAN+rVV10 relaxation in a fixed cell, 10 runs (cell with vacuum): from 26 s (24 atoms, 8 k-points, 5 steps) to 88 s (72 atoms, 4 k-points, 4 steps) on 16 vCPUs (AMD EPYC), summing to 8.8 min.", "r²SCAN+rVV10 single point, 13 runs (cell with vacuum): from 17 s (48 atoms, 2 k-points) to 75 s (72 atoms, 6 k-points) on 16 vCPUs (AMD EPYC), summing to 7.4 min.", "r²SCAN+rVV10 single point, 6 runs: from 11 s (6 atoms, 70 k-points) to 36 s (24 atoms, 6 k-points, cell with vacuum) on 4 vCPUs (AMD EPYC), summing to 2.2 min.", "r²SCAN+rVV10 single point with band energies, 5 runs (cell with vacuum): from 49 s (36 atoms, 10 k-points, bands at 18 k-points) to 3.4 min (72 atoms, 6 k-points, bands at 14 k-points) on 16 vCPUs (AMD EPYC), summing to 10 min.", "r²SCAN+rVV10 single point with band energies (6 atoms, 50 k-points, bands at 1 k-point): 6 s on 4 vCPUs (AMD EPYC).", "HSE06 single point with band energies (6 atoms, 50 k-points, bands at 1 k-point): 18 s on 16 vCPUs (AMD EPYC).", "HSE06 single point, 5 runs (cell with vacuum): from 45 s (30 atoms, 3 k-points) to 2.5 min (48 atoms, 4 k-points) on 16 vCPUs (AMD EPYC), summing to 7.8 min.", "Together these used 10 vCPU-hours.", "These runs were for 5 cuts of its faces together."]}}